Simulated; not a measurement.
{"formula": "Mg6Se5S", "space_group": "C2/m", "property": "point defect", "of": {"defect": "N on S's site"}, "method": {"name": "r²SCAN supercell at one k-point, searched from several starting structures in PBEsol, corrected for its size, and set against HSE06's band edges", "program": "VASP 6.6.1, with our DFT code for the band edges and the permittivity, and pydefect 0.10.1 for the correction", "known_error": "Twenty-four acceptors' levels were 0.26 eV from measured ones on average, and mostly too deep; formation energies were 0.5 eV off for Schottky and Frenkel pairs, nearly all in halides, and a like calculation of neutral oxygen vacancies was 0.8 eV off."}, "notes": ["Charges from +1 to −1 were calculated, in a supercell of 48 atoms whose images lie 10.2 Å apart. There, at one mean-value k-point, away from Γ, VASP relaxed ten defect structures with PBEsol, and then, with r²SCAN, the best at each charge that the defect held. A relaxation stops, often at its first step in the second functional, once it is predicted to gain under 4 meV more in the first or 8 meV in the second, and that gain is counted. One that runs out of steps may have up to 50 meV left. The size correction (after Kumagai and Oba) uses a static permittivity of 17.1 to 17.2 by axis.", "Only the nearest neighbours are listed, so longer bonds may be left out.", "The remaining notes are on the crystal's structure and ground state.", "The gap in r²SCAN is typically 20 to 30% too narrow, by our tests."], "caution": "Some of these results are doubtful; see the notes after them.", "structure": {"cell": {"a": 6.65, "b": 11.519, "c": 6.648, "beta": 109.47}, "sites": [["Mg", "4i", 0.2573, 0, 0.7463], ["Mg", "8j", 0.2447, 0.3375, 0.7469], ["Se", "2a", 0, 0, 0], ["Se", "4g", 0, 0.3331, 0], ["Se", "4h", 0, 0.1669, 0.5], ["S", "2d", 0, 0.5, 0.5]], "relaxed_in": "r²SCAN", "starting_structure": "a calculated one from the Alexandria database"}, "values": {"stable_charges": null, "transition_levels": null, "formation_energy_with_fermi_level_at_valence_band_top_eV": null, "formation_energy_with_fermi_level_in_mid_gap_eV": null}, "ground_state": {"method": "r²SCAN", "program": "our DFT code", "energy_above_hull_meV_per_atom": 16, "magnetic_order": "none"}, "notes_on_the_results": {"notes": ["The band edges are HSE06's, by our DFT code, 2.8 eV apart. Aligned by the mean electrostatic potential, HSE06's valence-band top lies 0.34 eV below r²SCAN's, and its conduction-band bottom 0.10 eV below r²SCAN's, whose gap is 2.54 eV with the supercell's settings. Unless it is said below, a deep level stays put while those edges move, so its depth changes by that edge's shift.", "The defect's levels aren't settled, since at a charge of 0 the whole cell rearranged. Started from the same rearrangement, the perfect supercell gains nothing that matters in PBEsol, so the rearrangement is the defect's own, and reaches too far for this cell.", "The study goes on without counting those runs of the defect, so none of the numbers below is settled. As the Fermi level rises through the gap, the defect's charge goes from 0 to −1. (0/−1) lies 0.02 eV above the valence-band top and 2.76 eV below the conduction-band bottom: its hole traps itself on a single Se (one with 6 Mg neighbours), though it is at the point of spreading. That comes from the closed shell's own orbital, counted from the band edge, which avoids the self-interaction that spreads such a carrier. This level moves with that edge, so HSE06's shift is no part of its depth. In our tests a carrier that spreads this far over its neighbours came out 0.2 to 0.3 eV too deep in a cell of the usual size. So this acceptor may really be shallow.", "At a charge of −1, it has 6 Mg at 2.25 Å, where S had 6 Mg at 2.66 Å. At a charge of 0 the defect has the trapped hole. 50% of its orbital is on one Se, with 28% in all on four more Se nearby. The first Se's 6 bonds to Mg, of 2.72 to 2.78 Å, lengthen by between 0.13 and 0.30 Å.", "Formation energy, not settled: 1.18 eV with the Fermi level in mid-gap (2.55 eV at the valence-band top and −0.21 eV at the conduction-band bottom), under the conditions of growth that favour the defect most, with chemical potentials, counted from the elements at 0 K, of −1.03 eV for N and −2.50 eV for S, in equilibrium with N₂ gas at 1000 K and 1 bar, solid MgS from the Materials Project and solid Mg₃N₂ from the Materials Project. Where the energy is below zero, the defect would form until it had moved the Fermi level. These energies put the crystal 16 meV per atom above its competing phases of other formulas, which is within the functional's error, so it is taken as level with them, which narrows the chemical potentials' range or fixes them.", "At a charge of 0 and −1 at least one starting structure didn't settle, or rearranged the whole cell, and is left out.", "These further numbers aren't settled. The distortion that traps the hole costs 0.93 eV, so that its light would peak at 1.83 eV."]}, "run_times": {"this_property": ["Our DFT code, r²SCAN single point (12 atoms, 36 k-points): 6 s on 4 vCPUs (AMD EPYC).", "Our DFT code, HSE06 single point with band energies (12 atoms, 36 k-points, bands at 2 k-points): 66 s on 16 vCPUs (AMD EPYC).", "Our DFT code, r²SCAN single point with band energies (12 atoms, 100 k-points, bands at 4 k-points): 13 s on 4 vCPUs (AMD EPYC).", "Our DFT code, r²SCAN DFPT Γ-point phonons, permittivity and Born charges with their ground state (12 atoms, 4×4×4 k-mesh, further k-points of its own for the field's response): 51 s on 16 vCPUs (AMD EPYC).", "pydefect, finite-size charge corrections, 14 runs: 2 to 3 s each on 4 vCPUs (AMD EPYC), summing to 37 s.", "Its runs, timed or not, include those on the perfect crystal, and any on an element, but not those behind its hull of competing phases."]}}